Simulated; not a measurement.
{"compound": "C8H12Si", "formula": "C8H12Si", "g_per_mol": 136.3, "smiles": "C=C[Si](C=C)(C=C)C=C", "crystal": "The start is a measured structure (Bartkowska and Krüger, 1997, doi:10.1107/S010827019700437X; COD 2006355). As it's used here, it's in Pbca and is made of molecules, with 8 C8H12Si in a primitive cell.", "method": "Plane-wave PAW DFT in VASP 6.6.1, at 520 eV, without spin–orbit coupling. rev-vdW-DF2 relaxed the crystal, with its cell and in its starting symmetry unless a mode at Γ proved clearly unstable, and the free molecule. r²SCAN-D4, r²SCAN+rVV10 and, in all but the dearest crystals, PBE0-D4 are single points on those structures. The compound is taken to stay this crystal and to evaporate whole: melting, other crystal forms, the loss of a ligand and decomposition weren't calculated, so a value doesn't show that it can be sublimed. Each molecule is in a cube that keeps it over 9 Å from its images, with a dipole correction. The crystal's k-mesh is 2×2×1 for its energies, in a primitive cell of 9.0×9.7×20.0 Å, and repeats over at least 10.5 Å for its relaxation. PBE0's exact exchange is cut off at 7 Å in both phases. No larger or smaller molecule was tried in the vapour. Every method shares rev-vdW-DF2's harmonic vibrations. The crystal has no thermal expansion or disorder, which overstates the entropy of sublimation and the pressure. The gas is ideal, with one conformer and any mirror image. Above its melting point the real pressure is the liquid's, which is lower. The vibrations come from finite differences, of 0.015 Å in the gas and 0.015 Å in the crystal, in a cell of 336 atoms at one k-point, with Phonopy and no dipole–dipole correction. Imaginary modes count as real, and none as under 8 cm⁻¹. By our own approximation, each group that can turn has a weak further spring, so that its entropy tends to a free rotor's and doesn't grow without limit.", "known_errors": ["In a check against measurements, rev-vdW-DF2 met our marks for enthalpies and temperatures, but missed our mark for changes between like compounds. They're mostly halides, carbonyls, cyclopentadienyls and β-diketonates, with no amide or alkoxide. Some vibrations, single points and gases' shapes were redone after its first scores.", "On 69 measured crystals the enthalpy's mean error was 13% in rev-vdW-DF2, 13% in r²SCAN-D4, 19% in r²SCAN+rVV10 and 11% in PBE0-D4, with biases of +8%, +3%, +17% and +3%. Part of that is the measurements', as two of one compound differ by 13% on average, in the 39 that have several. In rev-vdW-DF2 the change between 92 like pairs was off by 14 kJ/mol (81% of its mean size), with the right sign in 40 of the 53 changes of 10 kJ/mol or more.", "On 29, the kelvins at which a measured pressure is reached were off by 8%, 12%, 8% and 12%, in that order of methods, and the pressures by a mean 1.0, 1.6, 1.0 and 1.7 powers of ten. For the 16 metal-organics, hypothetical packings included, log10 of the calculated pressure over the measured one averaged +1.2, +1.9, +0.1 and +2.4, and 9 M(acac)3's entropies of sublimation were 12 to 20% too high, which r²SCAN+rVV10's high enthalpies offset.", "Hypothetical packings were off by 24% in 25 enthalpies and 15% in 6 temperatures, in rev-vdW-DF2. The worst temperature, ZrBr4's, was off by -44%.", "A second DFT program, our DFT code, repeated 44 early crystals' static energies on the same structures. It differed by a mean 1.5% in r²SCAN+rVV10, but was always lower in rev-vdW-DF2: by 4 to 7% for compounds with carbon, and by up to 18% for halides.", "In small crystals, 680 eV (six tested) or finer grids (five) moved the static energies by 0.6% at most. Another 3 Å on the least vacuum and the mesh's least repeat (eleven) moved them by up to 0.3%, or 2% in SbI3. A larger cell for the vibrations moved six crystals' entropies by up to 1.6%, and their lowest optical modes by up to 7%, but in 39 whose first cell had forces of over 0.04 eV/Å it moved the entropy by up to 6%, and in 17 of those a low mode by 10 to 58%. ", "For a random 30 early molecules of over 35 atoms, a longer search of the gas's shapes, from another seed, gained at most 0.6 kJ/mol (0.3% of the static energy). "], "spin": {"net_unpaired_electrons": "0", "about": "No other spin of the crystal's own molecule was calculated."}, "sublimation": [{"change": "C8H12Si, crystal → C8H12Si, gas", "static_energy_kJ_per_mol": {"rev-vdW-DF2": 68.9, "r²SCAN-D4": 65.5, "r²SCAN+rVV10": 70.2, "PBE0-D4": 65.2, "range": "5.0 kJ/mol, 7% of their mean size"}, "enthalpy_at_298_K_kJ_per_mol": {"rev-vdW-DF2": 64.3, "r²SCAN-D4": 60.9, "r²SCAN+rVV10": 65.6, "PBE0-D4": 60.6, "range": "5.0 kJ/mol, 8% of their mean size"}, "entropy_at_298_K_and_1_bar_J_per_mol_K": 204, "zero_point_change_kJ_per_mol": -2.8}], "vapour_pressure_over_the_crystal": {"°C": [-75, -25, 25], "log10_Pa": {"r²SCAN-D4": [-0.5, 2.8, 5.0], "r²SCAN+rVV10": [-1.7, 1.8, 4.2], "PBE0-D4": [-0.4, 2.9, 5.1]}, "K_at_which_it_is_133_Pa_(1_Torr)": {"rev-vdW-DF2": 248, "r²SCAN-D4": 235, "r²SCAN+rVV10": 253, "PBE0-D4": 234, "range": "19 K, 8% of their mean size"}}, "parts_of_the_first_static_energy_kJ_per_mol": {"parting_the_rigid_molecules_in_rev-vdW-DF2": 70.9, "their_relaxing_in_the_gas_in_rev-vdW-DF2": -2.0, "the_D4_term_of_r²SCAN-D4": 42.0, "the_D4_term_of_PBE0-D4": 71.3}, "in_rev-vdW-DF2": {"mean_bonds_Å": {"measured": {"Si–C": 1.861}, "relaxed_crystal": {"Si–C": 1.873}, "gas": {"Si–C": 1.873}}, "crystal": {"density_g_per_cm3": 1.041, "short_contacts_between_molecules_Å": {"C···H": 2.82, "H···H": 2.33, "Si···H": 3.39}, "lowest_optical_modes_at_Γ_cm-1": "13 17 27 31 32 36 38 39 40 40 41 44", "space_group": "Pbca", "hall_symbol": "-P 2ac 2ab", "cell_Å_and_degrees": [8.951, 19.997, 9.715, 90.0, 90.0, 90.0], "fractional_sites": "Si 0.0228 0.1351 0.9431; C 0.1278 0.2283 0.7459; C 0.3217 0.1232 0.0400; C 0.0265 0.0315 0.7401; C 0.7464 0.1072 0.0774; C 0.0835 0.2187 0.8763; C 0.1862 0.0950 0.0313; C 0.9545 0.0838 0.7952; C 0.8710 0.1444 0.0744; H 0.1259 0.1877 0.6699; H 0.1692 0.2767 0.7088; H 0.4138 0.1001 0.0968; H 0.3467 0.1712 0.9906; H 0.1312 0.0121 0.7829; H 0.9830 0.0053 0.6493; H 0.7216 0.0699 0.9978; H 0.6638 0.1121 0.1602; H 0.0899 0.2615 0.9470; H 0.1678 0.0469 0.0838; H 0.8502 0.0999 0.7454; H 0.8878 0.1809 0.1579"}, "gas": {"C8H12Si": {"search": "The learned potential OrbMol-v2 relaxed 40 shaken starts, with any groups turned, and no other isomer tried. DFT relaxed the shape that it has in the crystal's start, and the potential's lowest. They ended within 0.3 kJ/mol.", "dipole_D": 0.24, "symmetry_within_0.3_Å": {"symmetry_number": 1, "is_chiral": true}, "lowest_modes_cm-1": "54 59 62 72 118 143 168 174 185 290 331 335", "structure_Å": "Si 0.025 -0.071 0.223; C 1.770 2.130 -0.257; C 1.649 -1.781 -1.382; C -1.683 0.597 -1.956; C -1.897 -0.516 2.285; C 1.541 1.007 0.438; C 0.492 -1.618 -0.726; C -1.306 0.866 -0.698; C -0.610 -0.563 1.915; H 1.064 2.493 -1.010; H 2.669 2.737 -0.108; H 1.888 -2.699 -1.928; H 2.411 -0.996 -1.402; H -1.230 -0.219 -2.527; H -2.454 1.177 -2.472; H -2.679 -0.165 1.604; H -2.232 -0.827 3.279; H 2.293 0.701 1.179; H -0.231 -2.446 -0.742; H -1.798 1.704 -0.184; H 0.120 -0.929 2.651"}}}, "run_times": ["r²SCAN single point on a molecule, to choose its spin, in VASP (21 atoms): 40 s on 16 vCPUs (AMD EPYC).", "rev-vdW-DF2 relaxation of a crystal and its cell in VASP (168 atoms): 1,088 s on 16 vCPUs (Intel Xeon).", "rev-vdW-DF2 force constants of a crystal by finite differences in VASP, 11 runs (336 atoms): 1,892 to 3,571 s each on 32 vCPUs (AMD EPYC, Intel Xeon).", "phonons and free energies from the force constants, in Phonopy (168 atoms): 6 s on 4 vCPUs (Intel Xeon).", "single points on a crystal, up to r²SCAN+rVV10, in VASP (168 atoms): 542 s on 16 vCPUs (AMD EPYC).", "single points on a crystal, up to PBE0, in VASP (168 atoms): 2,405 s on 16 vCPUs (AMD EPYC).", "rev-vdW-DF2 single point on a molecule in its crystal's shape, in VASP (21 atoms): 98 s on 16 vCPUs (AMD EPYC).", "a search of a molecule's shapes, with the learned potential OrbMol-v2 (21 atoms): 56 s on 8 vCPUs (AMD EPYC).", "rev-vdW-DF2 relaxation of a molecule in VASP, 2 runs (21 atoms): 260 to 379 s each on 16 vCPUs (AMD EPYC, Intel Xeon).", "rev-vdW-DF2 force constants of a molecule by finite differences in VASP, 2 runs (21 atoms): 1,148 to 1,363 s each on 16 vCPUs (AMD EPYC).", "single points on a molecule, up to r²SCAN+rVV10, in VASP (21 atoms): 252 s on 16 vCPUs (AMD EPYC).", "single points on a molecule, up to PBE0, in VASP (21 atoms): 65 s on 16 vCPUs (AMD EPYC)."]}